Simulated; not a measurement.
{"formula": "AuGaS2", "space_group": "Cc", "property": "relaxed structure and formation energy", "method": {"name": "r²SCAN", "program": "our DFT code", "known_error": "On compounds other than oxides and halides in our tests, it missed measured formation enthalpies by 0.06 eV per atom and volumes by 1.6% on average. Its competing phases and elements may have used one too. Put on one zero, their energies agreed within 0.13 meV per atom in nine of ten, but about one magnetic run in fifty ended in another state."}, "notes": ["A learned potential took the relaxation's first steps, and DFT finished it. No distortion of lower symmetry was looked for, except any that an order of spins or orbitals brings, so the crystal may be unstable against one.", "The values with spin–orbit coupling rest on a further run, with no atom moved. All the others leave it out. In our tests on six compounds, our DFT code and VASP differed by 0.01 eV per atom on average in the coupling's effect on the formation energy.", "The hull is built from a list of measured and predicted phases of these elements, in the same method. Most of those were relaxed by a learned potential and then loosely by DFT, which in a few left the potential's cell as it was.", "In our tests the cohesive energies of 22 transition metals missed by 0.4 eV per atom on average, and a compound carries its elements' errors in proportion.", "A label such as S1 counts that element's sites, in the structure's order.", "The formation energy is relative to fcc Au, α-Ga and orthorhombic S₈.", "The gap in r²SCAN is typically 20 to 30% too narrow, by our tests.", "With spin–orbit coupling a gap in r²SCAN is usually too narrow, so it needn't be nearer the real one than the gap without."], "structure": {"cell": {"a": 8.648, "b": 8.611, "c": 6.265, "beta": 131.18}, "sites": [["Au", "4a", 0, 0.0125, 0], ["Ga", "4a", 0.0865, 0.3797, 0.4597], ["S", "4a", 0.1691, 0.38, 0.1793], ["S", "4a", 0.2568, 0.1706, 0.7707]], "relaxed_in": "r²SCAN", "before_relaxation": {"source": "a calculated one from the Alexandria database", "space_group": "Cc", "cell": {"a": 8.682, "b": 8.769, "c": 6.372, "beta": 131.02}, "sites": [["Au", "4a", 0, 0.008, 0], ["Ga", "4a", 0.0883, 0.38, 0.4622], ["S", "4a", 0.1713, 0.3821, 0.1832], ["S", "4a", 0.2566, 0.1729, 0.7727]]}}, "values": {"formation_energy_eV_per_atom": -0.516, "energy_above_hull_meV_per_atom": 34, "cohesive_energy_eV_per_atom": 3.56, "band_gap_eV": 1.72, "gap_is_direct": false, "least_direct_gap_eV": 2.09, "density_g_per_cm3": 6.26, "volume_Å3_per_atom": 21.95, "magnetic_order": "none", "formation_energy_with_spin_orbit_eV_per_atom": -0.506, "band_gap_with_spin_orbit_eV": 1.57, "least_direct_gap_with_spin_orbit_eV": 1.95, "dimensions_of_bonding": 3, "is_polar": true, "nearest_neighbours_Å": {"Ga–S": 2.29, "Au–S": 2.31}, "neighbours": {"Au": "2 S at 2.31 and 2.35 Å (160° apart) [2 more S at 3.34 to 3.35 Å]", "Ga": "4 S at 2.29 to 2.33 Å [GaS₄ tetrahedron, angles 100 to 121°]", "S1": "2 Ga at 2.29 and 2.32 Å and 1 Au at 2.35 Å", "S2": "2 Ga at 2.30 and 2.33 Å and 1 Au at 2.31 Å"}, "shortest_distances_of_other_pairs_Å": {"Au–Ga": 3.1, "Au–Au": 3.14, "Ga–Ga": 3.76}, "lowest_mixture_of_other_formulas": [{"formula": "Ga2S3", "space_group": "Cc", "share_of_atoms": 0.625, "formation_energy_eV_per_atom": -0.813, "structure_is_from": "the Materials Project"}, {"formula": "Au2S", "space_group": "Pn-3m", "share_of_atoms": 0.375, "formation_energy_eV_per_atom": -0.112, "structure_is_from": "the Materials Project"}], "energy_above_that_mixture_meV_per_atom": 34}, "notes_on_the_results": {"notes": ["Through its 4 S, Ga shares corners with 4 Ga (Ga–S–Ga 109 to 118°). That count leaves out Au.", "Learned potentials relaxed some other structures of this formula and put them higher, and DFT didn't calculate them, so one may still be lower. The nearest is in space group Fdd2, and is estimated to lie about 50 meV per atom higher.", "The relaxed crystal is itself among the listed phases, one built by analogy with a form of AgGaS₂.", "No moments survive from a start with parallel spins.", "The band gap is indirect, from the zone-boundary point k = (0, 1, 0) to a point near k = (0, 0.11, 0). The least direct gap lies at the zone-boundary point k = (0, 1, 0). Here k is in the reciprocal axes of the conventional cell."]}, "run_times": {"relaxation_and_ground_state": ["The learned potential PET-MAD, first guess at the structure, which DFT may not use (8 atoms): 11 s on 4 vCPUs (AMD EPYC).", "Our DFT code, r²SCAN single point, 3 runs (8 atoms): from 12 s (36 k-points) to 20 s (6×6×6 k-mesh) on 4 vCPUs (AMD EPYC), summing to 50 s.", "Our DFT code, r²SCAN relaxation (8 atoms, 60 k-points, 7 steps): 28 s on 4 vCPUs (AMD EPYC).", "Our DFT code, r²SCAN single point with band energies, 4 runs (8 atoms, 60 k-points): from 10 s (bands at 10 k-points) to 25 s (bands at 119 k-points) on 4 vCPUs (AMD EPYC), summing to 57 s.", "Our DFT code, r²SCAN+SOC single point with band energies, 2 runs (8 atoms, 36 k-points): 10 s (bands at 13 k-points) and 15 s (with a search for the band edges over many further k-points) on 16 vCPUs (AMD EPYC).", "Together these used 16 vCPU-minutes."]}}